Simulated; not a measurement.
{"formula": "Hf6VRh5", "space_group": "Pmmn", "property": "magnetic ground state among collinear orders", "method": {"name": "r²SCAN", "program": "dft", "known_error": "On metals of V to Ni other than oxides and halides in our tests, it told rightly whether a magnet has a net moment or is an antiferromagnet in 82 of 96, made strong magnets' net moments 14% too large on average, and gave moments to 13 of 22 that have no magnetic order. Its competing phases and elements may have used any of our builds. Put on one zero, their energies agreed within 0.13 meV per atom in nine of ten, but about one magnetic run in fifty ended in another state."}, "notes": ["The moments are spins alone, and a site's is that within a sphere whose radius is about 0.4 of its atom's shortest bond.", "A label such as Rh3 counts that element's sites, in the structure's order.", "The values with spin–orbit coupling rest on a further run, with no atom moved and the spins started along c. All the others leave it out.", "Moments that are too large can reverse the polarisation's sign, as they do in iron.", "In our tests r²SCAN made most magnetic metals' net moments too large, a few by over half. A weak moment can be several times too large, and even a large one may not be real."], "caution": "Some of these results are doubtful; see the notes after them.", "structure": {"origin_choice": 2, "cell": {"a": 4.563, "b": 6.463, "c": 14.269}, "sites": [["Hf", "4e", 0.25, 0.0009, 0.0798], ["Hf", "4e", 0.25, 0.0102, 0.7477], ["Hf", "4e", 0.25, 0.5094, 0.4148], ["V", "2a", 0.25, 0.25, 0.2466], ["Rh", "2a", 0.25, 0.25, 0.5585], ["Rh", "2a", 0.25, 0.25, 0.9223], ["Rh", "2b", 0.25, 0.75, 0.2297], ["Rh", "2b", 0.25, 0.75, 0.596], ["Rh", "2b", 0.25, 0.75, 0.8997]], "relaxed_in": "r²SCAN", "starting_structure": "a calculated one from the Alexandria database"}, "values": {"magnetic_order": "ferromagnetic", "kind_of_order_is_decided_in_this_method": true, "net_moment_μB_per_formula_unit": 2.61, "magnetisation_T": 0.14, "site_moments_μB": {"V": 2.13, "Rh3": 0.07, "Rh4": 0.06, "Rh1": 0.03, "Rh2": 0.06}, "spin_polarisation_at_fermi_level_percent": -23, "with_spin_orbit": {"sizes_of_spin_moments_μB": {"V": 2.13}, "net_spin_moment_μB_per_formula_unit": 2.65}, "without_it_on_the_same_k_points": {"sizes_of_spin_moments_μB": {"V": 2.14}, "net_spin_moment_μB_per_formula_unit": 2.64}, "list_of_orders_from_another_structure_or_filling": [{"order": "parallel spins", "energy_meV_per_magnetic_atom": 0}, {"order": "spins opposed in none of the V–V pairs at 4.60 Å, none at 6.53 Å and half at 8.01 Å", "energy_meV_per_magnetic_atom": 16.3}, {"order": "spins opposed in none of the V–V pairs at 4.60 Å, none at 6.53 Å and all at 8.01 Å", "energy_meV_per_magnetic_atom": 24}, {"order": "spins opposed in none of the V–V pairs at 4.60 Å, all at 6.53 Å and half at 8.01 Å", "energy_meV_per_magnetic_atom": 34}, {"order": "spins opposed in all of the V–V pairs at 4.60 Å, none at 6.53 Å and half at 8.01 Å", "energy_meV_per_magnetic_atom": 45}]}, "ground_state": {"method": "r²SCAN", "program": "dft", "energy_above_hull_meV_per_atom": 46}, "notes_on_the_results": {"notes": ["By their coarse meshes of k-points, the list's energies can be several meV off.", "The runs in the list of orders had another structure, spin state or filling of the orbitals than the ground state, so their energies don't measure the coupling of its spins.", "The polarisation is averaged over about 0.1 eV, and is negative since it favours the minority spin.", "The crystal's relaxation began in space group Immm with 12 atoms in the primitive cell, and didn't keep that symmetry.", "This is the lowest state found from seven collinear starts. The list's distances and energies, per V, are from rougher runs with fewer k-points, on the structure to which parallel spins first relaxed. With the two compared states relaxed and with the full k-points, the best other state lies 5.3 meV per V higher. The best other state turns over less often than the simplest orders do, as with two layers up and two down, or unevenly, as with one spin in four. Against parallel spins, the lowest of the simplest lies at +34 meV per V in the rougher runs. The list leaves out further states, from +57 up.", "Parallel spins gain 38 meV per V by a distortion that changes the crystal's symmetry, to which an opposed order led, and the comparison allows for that."]}}